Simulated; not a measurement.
{"series": "Core levels after a step on several surfaces: first Hf(OMe)₄ monomer binds at X–H and loses OMe as MeOH; and in this step H₂O replaces the grafted group's OMe with OH, releasing MeOH", "what_changes": "the surface", "about": "These values are gathered from the members' own records, and the series may have further members that aren't given here. A pair of members is compared in the methods that have both. The methods disagree on it if two put it in opposite orders, each by more than any stated margin, and it's otherwise too close to tell if one is within that margin. Signs are counted likewise. A percentage is null where the mean size is within the margin. Agreement between methods doesn't show that they're right.", "quantities": [{"quantity": "Hf 4f7/2 binding energy from the clean face's vacuum level, in eV", "methods_and_checks": ["Plane-wave PAW DFT in VASP 6.6.1, as the difference of total energies with and without a core hole, corrected on a surface for the hole's periodic images. Each functional takes the same structure, which r²SCAN+rVV10 in our DFT code relaxed, mostly from a learned potential's proposal. Each element's binding energies are tied to one measured line, so the functionals' agreement on their size shows little, and it's their changes between members that test them. The runs have a frozen core, and on our test molecules r²SCAN's 2p shifts of Al, Si, P and S were on average 6 to 7% larger than all-electron PySCF's, by up to 0.6 eV, and some metals' were off by as large a share or more. A small shift whose initial- and final-state parts nearly cancel can be off by a larger one. A member with unlike atoms of an element gives the sort that its note names. Unless the quantity names an element, that atom can be of another element from one member to the next, as the one that binds comes first. Outside metals each face has its own zero, its vacuum level, so a change of binding energy between faces includes that of their potentials, and spectra wouldn't show it as it stands. Members can differ in their site and coverage, and their own records have the known errors."], "members": [{"member": "hydroxylated monoclinic HfO₂(-111), with 2.3 terminal OH and 2.3 bridging OH per nm²", "note": "4f7/2 of Hf in C2H7HfO3, bonded to 3 O, and to 2 O of the surface; its sort is unchecked against measurements", "r²SCAN": 21.48, "HSE06": 21.47, "PBEsol": 21.14}, {"member": "α-cristobalite SiO₂(101) with 4.9 single silanols per nm²", "note": "4f7/2 of Hf in C2H7HfO3, bonded to 3 O, and to 2 O of the surface; its sort is unchecked against measurements", "r²SCAN": 22.4, "HSE06": 22.42, "PBEsol": 22.04}], "agreement": {"margin": 0.1, "all methods": {"on_each_member's_sign": {"agree": 2, "disagree": 0}, "on_each_pair's_order": {"agree": 1, "disagree": 0}}, "HSE06 against r²SCAN": {"on_each_member's_sign": {"agree": 2, "disagree": 0}, "on_each_pair's_order": {"agree": 1, "disagree": 0}, "mean_difference": 0.005, "mean_absolute_difference_as_percent_of_the_mean_size": 0.1, "mean_absolute_difference_in_changes_between_members_as_percent_of_their_mean_size": 3.3}, "PBEsol against r²SCAN": {"on_each_member's_sign": {"agree": 2, "disagree": 0}, "on_each_pair's_order": {"agree": 1, "disagree": 0}, "mean_difference": -0.35, "mean_absolute_difference_as_percent_of_the_mean_size": 1.6, "mean_absolute_difference_in_changes_between_members_as_percent_of_their_mean_size": 2.2}}}, {"quantity": "O 1s binding energy from the clean face's vacuum level, in eV", "methods_and_checks": ["Plane-wave PAW DFT in VASP 6.6.1, as the difference of total energies with and without a core hole, corrected on a surface for the hole's periodic images. Each functional takes the same structure, which r²SCAN+rVV10 in our DFT code relaxed, mostly from a learned potential's proposal. Each element's binding energies are tied to one measured line, so the functionals' agreement on their size shows little, and it's their changes between members that test them. The runs have a frozen core, and on our test molecules r²SCAN's 2p shifts of Al, Si, P and S were on average 6 to 7% larger than all-electron PySCF's, by up to 0.6 eV, and some metals' were off by as large a share or more. A small shift whose initial- and final-state parts nearly cancel can be off by a larger one. A member with unlike atoms of an element gives the sort that its note names. Unless the quantity names an element, that atom can be of another element from one member to the next, as the one that binds comes first. Outside metals each face has its own zero, its vacuum level, so a change of binding energy between faces includes that of their potentials, and spectra wouldn't show it as it stands. Members can differ in their site and coverage, and their own records have the known errors."], "members": [{"member": "hydroxylated monoclinic HfO₂(-111), with 2.3 terminal OH and 2.3 bridging OH per nm²", "note": "1s of O in C2H7HfO3, bonded to C and Hf, and to Hf of the surface; its sort is unchecked against measurements", "r²SCAN": 536.94, "HSE06": 536.94, "PBEsol": 537.02}, {"member": "α-cristobalite SiO₂(101) with 4.9 single silanols per nm²", "note": "1s of O in C2H7HfO3, bonded to C and Hf; its sort is unchecked against measurements", "r²SCAN": 537.18, "HSE06": 537.16, "PBEsol": 537.3}], "agreement": {"margin": 0.1, "all methods": {"on_each_member's_sign": {"agree": 2, "disagree": 0}, "on_each_pair's_order": {"agree": 1, "disagree": 0}}, "HSE06 against r²SCAN": {"on_each_member's_sign": {"agree": 2, "disagree": 0}, "on_each_pair's_order": {"agree": 1, "disagree": 0}, "mean_difference": -0.01, "mean_absolute_difference_as_percent_of_the_mean_size": 0.0, "mean_absolute_difference_in_changes_between_members_as_percent_of_their_mean_size": 8.3}, "PBEsol against r²SCAN": {"on_each_member's_sign": {"agree": 2, "disagree": 0}, "on_each_pair's_order": {"agree": 1, "disagree": 0}, "mean_difference": 0.1, "mean_absolute_difference_as_percent_of_the_mean_size": 0.0, "mean_absolute_difference_in_changes_between_members_as_percent_of_their_mean_size": 16.7}}}, {"quantity": "C 1s binding energy from the clean face's vacuum level, in eV", "methods_and_checks": ["Plane-wave PAW DFT in VASP 6.6.1, as the difference of total energies with and without a core hole, corrected on a surface for the hole's periodic images. Each functional takes the same structure, which r²SCAN+rVV10 in our DFT code relaxed, mostly from a learned potential's proposal. Each element's binding energies are tied to one measured line, so the functionals' agreement on their size shows little, and it's their changes between members that test them. The runs have a frozen core, and on our test molecules r²SCAN's 2p shifts of Al, Si, P and S were on average 6 to 7% larger than all-electron PySCF's, by up to 0.6 eV, and some metals' were off by as large a share or more. A small shift whose initial- and final-state parts nearly cancel can be off by a larger one. A member with unlike atoms of an element gives the sort that its note names. Unless the quantity names an element, that atom can be of another element from one member to the next, as the one that binds comes first. Outside metals each face has its own zero, its vacuum level, so a change of binding energy between faces includes that of their potentials, and spectra wouldn't show it as it stands. Members can differ in their site and coverage, and their own records have the known errors."], "members": [{"member": "hydroxylated monoclinic HfO₂(-111), with 2.3 terminal OH and 2.3 bridging OH per nm²", "note": "1s of C in C2H7HfO3, bonded to 3 H and O; its sort is unchecked against measurements", "r²SCAN": 291.26, "HSE06": 291.3, "PBEsol": 291.16}, {"member": "α-cristobalite SiO₂(101) with 4.9 single silanols per nm²", "note": "1s of C in C2H7HfO3, bonded to 3 H and O; its sort is unchecked against measurements", "r²SCAN": 291.91, "HSE06": 291.94, "PBEsol": 291.83}], "agreement": {"margin": 0.1, "all methods": {"on_each_member's_sign": {"agree": 2, "disagree": 0}, "on_each_pair's_order": {"agree": 1, "disagree": 0}}, "HSE06 against r²SCAN": {"on_each_member's_sign": {"agree": 2, "disagree": 0}, "on_each_pair's_order": {"agree": 1, "disagree": 0}, "mean_difference": 0.035, "mean_absolute_difference_as_percent_of_the_mean_size": 0.0, "mean_absolute_difference_in_changes_between_members_as_percent_of_their_mean_size": 1.5}, "PBEsol against r²SCAN": {"on_each_member's_sign": {"agree": 2, "disagree": 0}, "on_each_pair's_order": {"agree": 1, "disagree": 0}, "mean_difference": -0.09, "mean_absolute_difference_as_percent_of_the_mean_size": 0.0, "mean_absolute_difference_in_changes_between_members_as_percent_of_their_mean_size": 3.1}}}, {"quantity": "shift from the substrate's own line, of a surface atom that the species has changed, in eV", "methods_and_checks": ["Plane-wave PAW DFT in VASP 6.6.1, as the difference of total energies with and without a core hole, corrected on a surface for the hole's periodic images. Each functional takes the same structure, which r²SCAN+rVV10 in our DFT code relaxed, mostly from a learned potential's proposal. Each element's binding energies are tied to one measured line, so the functionals' agreement on their size shows little, and it's their changes between members that test them. The runs have a frozen core, and on our test molecules r²SCAN's 2p shifts of Al, Si, P and S were on average 6 to 7% larger than all-electron PySCF's, by up to 0.6 eV, and some metals' were off by as large a share or more. A small shift whose initial- and final-state parts nearly cancel can be off by a larger one. A member with unlike atoms of an element gives the sort that its note names. Unless the quantity names an element, that atom can be of another element from one member to the next, as the one that binds comes first. Outside metals each face has its own zero, its vacuum level, so a change of binding energy between faces includes that of their potentials, and spectra wouldn't show it as it stands. Members can differ in their site and coverage, and their own records have the known errors."], "members": [{"member": "hydroxylated monoclinic HfO₂(-111), with 2.3 terminal OH and 2.3 bridging OH per nm²", "note": "4f7/2 of surface Hf bonded to 6 O, and to O of the species; its sort is unchecked against measurements", "r²SCAN": 0.17, "HSE06": 0.18, "PBEsol": 0.16}, {"member": "α-cristobalite SiO₂(101) with 4.9 single silanols per nm²", "note": "1s of surface O bonded to Si, and to Hf of the species; its sort is unchecked against measurements", "r²SCAN": -0.97, "HSE06": -0.95, "PBEsol": -0.91}], "agreement": {"margin": 0.1, "all methods": {"on_each_member's_sign": {"agree": 2, "disagree": 0}, "on_each_pair's_order": {"agree": 1, "disagree": 0}}, "HSE06 against r²SCAN": {"on_each_member's_sign": {"agree": 2, "disagree": 0}, "on_each_pair's_order": {"agree": 1, "disagree": 0}, "mean_difference": 0.015, "mean_absolute_difference_as_percent_of_the_mean_size": 2.6, "mean_absolute_difference_in_changes_between_members_as_percent_of_their_mean_size": 0.9}, "PBEsol against r²SCAN": {"on_each_member's_sign": {"agree": 2, "disagree": 0}, "on_each_pair's_order": {"agree": 1, "disagree": 0}, "mean_difference": 0.025, "mean_absolute_difference_as_percent_of_the_mean_size": 6.1, "mean_absolute_difference_in_changes_between_members_as_percent_of_their_mean_size": 6.1}}}]}